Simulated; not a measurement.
{"formula": "CsCoBr3", "space_group": "C2/m", "property": "magnetic ground state among collinear orders", "method": {"name": "r²SCAN+U+rVV10 (U = 2.3 eV on Co)", "program": "dft", "known_error": "On oxides and halides with a U in our tests, it told rightly whether a magnet has a net moment or is an antiferromagnet in 158 of 184, missed measured ordered moments by 0.3 μB on average, and gave an order to 10 of 11 that really have none. Its competing phases and elements may have used any of our builds. Put on one zero, their energies agreed within 0.13 meV per atom in nine of ten, but about one magnetic run in fifty ended in another state."}, "notes": ["The moments are spins alone, and a site's is that within a sphere whose radius is about 0.4 of its atom's shortest bond.", "A label such as Br2 counts that element's sites, in the structure's order.", "In our tests on five chlorides and bromides, the gap in r²SCAN with a U was up to 1.5 eV too narrow."], "caution": "Some of these results are doubtful; see the notes after them.", "values": {"magnetic_order": "antiferromagnetic", "kind_of_order_is_decided_in_this_method": true, "net_moment_μB_per_formula_unit": 0.0, "site_moments_μB": {"Co": [2.57, -2.57], "Br2": [0.04, -0.04]}, "list_of_orders": [{"order": "the ground state's order (spins opposed in all of the Co–Co pairs at 3.12 Å, all at 4.58 Å and half at 6.14 Å)", "energy_meV_per_magnetic_atom": -13.9}, {"order": "spins opposed in all of the Co–Co pairs at 3.12 Å, none at 4.58 Å and half at 6.14 Å", "energy_meV_per_magnetic_atom": -13.5}, {"order": "spins opposed in all of the Co–Co pairs at 3.12 Å, all at 4.58 Å and none at 6.14 Å", "energy_meV_per_magnetic_atom": -12.7}, {"order": "spins opposed in all of the Co–Co pairs at 3.12 Å, none at 4.58 Å and none at 6.14 Å", "energy_meV_per_magnetic_atom": -12.5}, {"order": "parallel spins", "energy_meV_per_magnetic_atom": 0}]}, "structure": {"cell": {"a": 13.504, "b": 7.782, "c": 6.598, "beta": 102.44}, "sites": [["Cs", "4i", 0.1363, 0, 0.2643], ["Co", "4i", 0.4266, 0, 0.1521], ["Br", "4i", 0.3877, 0, 0.7682], ["Br", "8j", 0.1317, 0.2328, 0.747]], "relaxed_in": "r²SCAN+U+rVV10 (U = 2.3 eV on Co)", "starting_structure": "a calculated one from the Alexandria database"}, "ground_state": {"method": "r²SCAN+U+rVV10", "program": "dft", "energy_above_hull_meV_per_atom": 34}, "notes_on_the_results": {"notes": ["By their coarse meshes of k-points, the list's energies can be several meV off.", "The crystal's relaxation moved far from the starting structure.", "The crystal's relaxation began in space group P-1 with 10 atoms in the primitive cell, and ended within 0.03 Å of the higher symmetry of space group C2/m.", "The crystal lies 34 meV per atom above another structure of this formula, one built by analogy with a form of CsNiBr₃, in space group P6_3/mmc.", "Spins are opposed in all of the Co–Co pairs at 3.11 Å. The spins form (110) layers 1.0 to 5.7 Å apart, two up and two down.", "This is the lowest state found from 18 collinear starts. The list's distances and energies, per Co, are from rougher runs with fewer k-points, on the structure relaxed from parallel spins. With the two compared states relaxed and with the full k-points, this state lies 14.2 meV per Co below parallel spins. The list leaves out further states, from −11.7 up.", "The electrons with a U may settle in several states, and this is the lowest that a search found in this cell."]}}